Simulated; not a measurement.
{"formula": "SrGe2Br6", "space_group": "P2_1/c", "property": "relaxed structure and formation energy", "method": {"name": "r²SCAN+rVV10", "program": "dft"}, "notes": ["The hull is built from a list of measured and predicted phases of these elements, in the same method. Most of those were relaxed by a learned potential and then loosely by DFT, which in a few left the potential's cell as it was.", "A label such as Br1 counts that element's sites, in the structure's order.", "Our list of phases has no other structure of this formula, so none was compared.", "The gap of a halide in r²SCAN+rVV10 is typically 25 to 35% too narrow, by our tests."], "values": {"formation_energy_eV_per_atom": -1.144, "energy_above_hull_meV_per_atom": 39, "cohesive_energy_eV_per_atom": 3.25, "band_gap_eV": 3.13, "gap_is_direct": false, "least_direct_gap_eV": 3.28, "density_g_per_cm3": 3.95, "volume_Å3_per_atom": 33.3, "magnetic_order": "none", "dimensions_of_bonding": 3, "is_polar": false, "nearest_neighbours_Å": {"Ge–Br": 2.58, "Sr–Br": 3.02}, "neighbours": {"Sr": "6 Br (2 at 3.02, 2 at 3.04 and 2 at 3.06 Å) [SrBr₆ octahedron, angles 83 to 97°]", "Ge": "6 Br (3 at 2.58 and 3 at 3.19 to 3.25 Å) [GeBr₃ trigonal pyramid]", "Br1": "2 Ge at 2.58 and 3.25 Å and 1 Sr at 3.06 Å", "Br2": "2 Ge at 2.58 and 3.20 Å and 1 Sr at 3.02 Å", "Br3": "2 Ge at 2.58 and 3.19 Å and 1 Sr at 3.04 Å"}, "lowest_mixture_of_other_formulas": [{"formula": "GeBr2", "space_group": "P2_1/c", "share_of_atoms": 0.667, "formation_energy_eV_per_atom": -0.563, "structure_is_from": "the Materials Project"}, {"formula": "SrBr2", "space_group": "P4/n", "share_of_atoms": 0.333, "formation_energy_eV_per_atom": -2.424, "structure_is_from": "the Materials Project"}], "energy_above_that_mixture_meV_per_atom": 39}, "structure": {"cell": {"a": 7.485, "b": 6.477, "c": 14.272, "beta": 119.96}, "sites": [["Sr", "2a", 0, 0, 0], ["Ge", "4e", 0.3312, 0.0393, 0.8304], ["Br", "4e", 0.0617, 0.268, 0.8422], ["Br", "4e", 0.3345, 0.2366, 0.6741], ["Br", "4e", 0.365, 0.7456, 0.5211]], "relaxed_in": "r²SCAN+rVV10", "before_relaxation": {"source": "a calculated one from the Alexandria database", "space_group": "P2_1/c", "cell": {"a": 7.616, "b": 7.045, "c": 14.381, "beta": 120.58}, "sites": [["Sr", "2a", 0, 0, 0], ["Ge", "4e", 0.3277, 0.0477, 0.8257], ["Br", "4e", 0.0551, 0.2468, 0.8387], ["Br", "4e", 0.3351, 0.249, 0.6749], ["Br", "4e", 0.3628, 0.724, 0.5175]]}}, "notes_on_the_results": {"notes": ["DFT reaches this structure both by itself and after a learned potential has taken the relaxation's first steps. No distortion of lower symmetry was looked for, except any that an order of spins or orbitals brings, so the crystal may be unstable against one.", "Through its 6 Br, Sr shares edges with 4 Ge, and corners with 4 Ge. Through its 6 Br, Ge shares edges with 2 Sr and 1 Ge, and corners with 2 Sr and 4 Ge (Ge–Br–Ge 132 to 135°).", "The formation energy is relative to fcc Sr (ferromagnetic in r²SCAN+rVV10, unlike the real metal; the moments lower that metal by about 8 meV per Sr atom), diamond Ge and solid Br₂.", "No moments survive from a start with parallel spins.", "The band gap is indirect, from Γ to a point near k = (0.47, 0, −0.57). The least direct gap lies at Γ. Here k is in the reciprocal axes of the conventional cell."], "on_the_method": {"known_error": "On compounds with a large volume per atom in our tests, it missed measured formation enthalpies by 0.06 eV per atom and volumes by 1.7% on average. Its competing phases and elements may have used any of our builds. Put on one zero, their energies agreed within 0.13 meV per atom in nine of ten, but about one magnetic run in fifty ended in another state."}}, "run_times": {"relaxation_and_ground_state": ["The learned potential PET-MAD, first guess at the structure, which DFT may not use (18 atoms): 10 s on 4 vCPUs (Intel Xeon).", "r²SCAN+rVV10 single point, 3 runs (18 atoms): from 7 s (18 k-points, spin-polarised) to 13 s (80 k-points) on 16 vCPUs, summing to 32 s.", "r²SCAN+rVV10 relaxation, 4 runs (18 atoms): from 6 s (18 k-points, 2 steps) to 15 s (18 k-points, 9 steps) on 16 vCPUs, summing to 42 s.", "r²SCAN+rVV10 single point with band energies, 5 runs (18 atoms, 18 k-points): from 8 s (bands at 25 k-points) to 17 s (bands at 15 k-points) on 16 vCPUs (Intel Xeon), summing to 64 s.", "Together these used 37 vCPU-minutes."]}}